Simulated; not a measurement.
{"formula": "Sc2AgSn", "space_group": "P4/mmm", "property": "Bader charges", "method": {"name": "r²SCAN, with Bader's analysis of the density", "program": "our DFT code", "known_error": "In our tests on over 100 crystals, our DFT code's and VASP's mean charges of an element differed by 0.01 e in the median, and by about 0.3 e at most, in perchlorates, where our DFT code's match a calculation with all the electrons."}, "notes": ["A Bader charge is not an oxidation state: in a salt it's usually smaller, and in an alloy it also counts how the atoms share the space.", "Our own script averages the atoms' charges, and gives any maximum of the density on a bond between two like atoms of a non-metal or metalloid to those atoms.", "Electrons between the atoms, as in an electride, count as an atom's unless the density has a maximum there.", "The values leave out spin–orbit coupling.", "The remaining notes are on the crystal's structure and ground state.", "r²SCAN can give a metal moments that are too large, or that the real one lacks, and can choose the wrong order."], "caution": "The crystal's structure or ground state is in some doubt; see the notes after the results.", "structure": {"cell": {"a": 4.609, "c": 4.001}, "sites": [["Sc", "2e", 0, 0.5, 0.5], ["Ag", "1a", 0, 0, 0], ["Sn", "1c", 0.5, 0.5, 0]], "relaxed_in": "r²SCAN", "starting_structure": "a calculated one from the Alexandria database"}, "values": {"mean_charges_e": {"Sc": 1.38, "Ag": -1.26, "Sn": -1.5}, "mean_basin_volumes_Å3": {"Sc": 13.0, "Ag": 26.9, "Sn": 32.1}}, "ground_state": {"method": "r²SCAN", "program": "our DFT code", "energy_above_hull_meV_per_atom": 86, "magnetic_order": "antiferromagnetic", "kind_of_order_is_decided_in_this_method": false}, "notes_on_the_results": {"notes": ["The remaining notes are on the crystal's structure and ground state.", "The magnetic order is undecided, since the lowest states are too close to rank with confidence."]}, "run_times": {"this_property": ["Our DFT code, r²SCAN single point with Bader charges (8 atoms, 1,200 k-points, spin-polarised): 33 s on 16 vCPUs (Intel Xeon)."]}}